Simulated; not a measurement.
{"film": "amorphous InGaZnO₄", "defect": "one H in an oxygen vacancy", "method": "Plane-wave PAW DFT in VASP 6.6.1, with the potentials In_d, Ga_d_GW, Zn, O and H, at 450 eV, in a periodic amorphous cell of about 72 metal atoms, made self-consistent at the one k-point (¼, ¼, ¼). Each run begins with a rough one in PBEsol, which in a charged cell gives a BRMIX warning, as it starts from neutral atoms. Every run is a single point at a structure that r²SCAN relaxed in our DFT code, in a cell that a learned potential had quenched. A defect's structure is a minimum from a search about one site. It needn't be the lowest there, nor its charge the stable one. The cell has one defect for about 100 O, and a uniform background cancels any charge. Its O are matched to the perfect film's by the least movement, which also names any vacant site, and a distance from the defect is from the nearest of that site and its H. r²SCAN and LAK are meta-GGAs, and HSE06 is a screened hybrid. A quadrupole coupling, as NMR sees it, is C_Q = eQV_zz/h, where V_zz is the largest principal value in size of the electric field gradient at the nucleus, with the atoms at rest and no spin. η is that tensor's asymmetry, from 0 to 1, and near 1 the sign of C_Q means little. Q is 2.85783 for ²H, −25.58 for ¹⁷O, 772 for ¹¹⁵In, 107 for ⁷¹Ga and 122 for ⁶⁷Zn, in mb (Pyykkö, Mol. Phys. 116, 1328, 2018), the last good to 8%. The cores are frozen, so their polarisation is left out. The atoms described are any H, any hydroxyl's O, the nearest metal to any H on metal and, where electrons are trapped, the nearby metal or pair of metals whose spheres gain most s electrons in r²SCAN. Beside an H, those must also match the metals that hold the electrons in our DFT code. If that leaves no O or no metal, the most changed one is added, which is that within 4 Å whose 1s level the defect moves most, up or down. In, Ga and Zn count as bonded to O within 2.65, 2.35 and 2.5 Å, and to H within 2.45, 2.2 and 2.25, and H to O within 1.3.", "film's_making": "The film is modelled by 8 cubic, periodic and stoichiometric cells of 168 atoms, with no surface and no hydrogen of their own. A learned potential cooled each from a melt, at 10 K/ps from 1,900 to 700 K, at no pressure. r²SCAN relaxed the cells to zero pressure, though a cube keeps a shear stress of about 1 GPa, and aged them: it put a vacancy (neutral, and +2) or a proton at each O, or a hydride beside each metal atom, relaxed, undid that and relaxed again, and kept any form that was over 0.04 eV lower with no O–O or metal–metal bond. A wider search can still find lower ones. A sputtered or ALD film isn't made so, and its structure may differ.", "known_errors": "Against PySCF's r²SCAN with all electrons in 11 small molecules, the gradients at In, Ga and Zn were on average 10 to 12% too small with the usual potentials, and 2 to 4% with semicore ones, which free the next s and p shells. With either they were about 4% too small at O, and 3% too large at H. In four cells of amorphous InGaZnO₄, semicore potentials raised In's by 10%, Ga's by 9% and Zn's by 4%. No value here is corrected for that. In five defects' cells with the usual potentials, a cutoff of 600 eV or four k-points moved an element's in r²SCAN by under 1% on average. No larger cell was tried, and no second code has repeated a film.", "lab_check": "Against seven measured couplings of Zn, Ga and O in crystalline oxides and hydroxides, r²SCAN's median miss was 20%, which misses our bar of 15%, LAK's 20% and HSE06's 18%. r²SCAN's were 20 to 26% too small at three Ga, 43% at the one Zn, and up to 17% too large at three O. With semicore potentials, which we tried afterwards, its median miss was 18%. We found none at In or H, or in a film.", "series": "Quadrupole couplings: single H atoms in oxygen vacancies in amorphous InGaZnO₄", "cell": {"name": "cell 6, site 132", "atoms_with_no_defect": "In24 Ga24 Zn24 O96", "side_Å": 12.75, "film's_density_g/cm³": 5.84}, "charge": "−1", "hydrogen_is": "H on metal", "metals_about_the_vacant_site_in_the_perfect_film": "GaZn3", "atoms_within_4_Å_of_the_defect_or_described_below,_by_their_numbers_in_this_cell,_xyz_in_Å": "the vacant site: 0.42 0.00 0.04; H 167: 0.00 0.00 0.00; Zn 71: -1.25 -0.98 -0.17; Zn 63: 0.44 0.54 -1.72; Zn 55: 1.92 -1.28 0.44; O 153: 2.15 -0.41 -1.45; O 98: 1.15 -1.47 2.30; O 112: -0.80 1.09 2.54; Ga 45: -0.86 2.47 1.29; O 75: -2.27 1.81 0.30; O 117: -1.12 1.72 -2.21; O 86: 2.17 1.34 2.18; O 132: -0.01 -0.94 -2.98; In 19: -0.93 -1.09 2.80; O 134: -1.12 -2.77 -1.01; O 125: -2.87 -0.50 -1.24; O 72: -2.36 -1.61 1.36; O 150: 0.44 3.29 0.36; O 93: 1.79 -2.90 -0.75; O 81: 1.59 2.26 -2.09; Ga 41: -2.74 1.34 -1.40; O 137: 3.79 -0.59 0.75; Ga 34: 3.63 1.24 1.07; In 20: 1.77 -1.95 -2.84; Zn 70: 3.50 0.80 -2.12; Zn 54: 2.24 -0.21 3.46; In 22: -1.91 -1.78 -2.96; In 23: 5.04 -0.96 -1.12", "about_this_form": ["A wider search in r²SCAN has since found a lower form at this site and charge.", "In r²SCAN this form's highest filled level lies over the conduction edge or within 0.3 eV of it, so in a larger cell the band may take its electrons.", "Its H is bonded as at charge +1, and metals nearby trap the two further electrons. Except in Ga-rich films with no In, such forms nearly always lie over their site's form at +1 in HSE06, even with the Fermi level at the conduction edge."], "nuclei": [{"nucleus": "²H of atom 167", "is": "an H on metal", "neighbours_(and_how_many_O_each_metal_has)": "Zn at 1.60 Å (3 O), Zn at 1.86 Å (4 O); nearest O at 2.62 and 2.88 Å", "C_Q_MHz": {"r²SCAN": 0.05, "LAK": 0.052, "HSE06": 0.051}, "η": {"r²SCAN": 0.43, "LAK": 0.43, "HSE06": 0.46}}, {"nucleus": "¹⁷O of atom 153", "is": "the most changed O within 4 Å", "neighbours_(and_how_many_O_each_metal_has)": "Zn at 1.93 Å (4 O), Zn at 1.97 Å (4 O), Zn at 2.10 Å (4 O), In at 2.10 Å (5 O)", "from_the_defect_Å": 2.32, "in_the_perfect_film": "Zn at 1.89 Å (4 O), In at 2.10 Å (5 O), In at 2.12 Å (5 O)", "moved_from_there_Å": 1.91, "in_the_perfect_film_in_r²SCAN": {"C_Q_MHz": -4.02, "η": 0.85}, "C_Q_MHz": {"r²SCAN": 2.4, "LAK": -2.34, "HSE06": -2.59}, "η": {"r²SCAN": 1.0, "LAK": 0.99, "HSE06": 1.0}}, {"nucleus": "⁶⁷Zn of atom 71", "is": "the nearest metal to an H on metal", "neighbours": "O at 1.98, 1.99 and 2.00 Å; H at 1.60 Å; nearest metal Zn at 2.75 Å", "from_the_defect_Å": 1.6, "in_the_perfect_film": "O at 1.94, 1.99, 1.99 and 1.99 Å; nearest metal Zn at 2.93 Å", "moved_from_there_Å": 0.09, "in_the_perfect_film_in_r²SCAN": {"C_Q_MHz": -13.8, "η": 0.31}, "C_Q_MHz": {"r²SCAN": -18.8, "LAK": -19.4, "HSE06": -20.0}, "η": {"r²SCAN": 0.39, "LAK": 0.38, "HSE06": 0.35}}, {"nucleus": "¹¹⁵In of atom 23", "is": "a metal with a share of the trapped electrons", "neighbours": "O at 2.09, 2.18, 2.28 and 2.44 Å; nearest metal Zn at 2.54 Å", "from_the_defect_Å": 4.86, "in_the_perfect_film": "O at 2.05, 2.11, 2.12, 2.14 and 2.27 Å; nearest metal Zn at 3.02 Å", "moved_from_there_Å": 0.38, "s_electrons_gained_in_r²SCAN": 0.2, "in_the_perfect_film_in_r²SCAN": {"C_Q_MHz": -209, "η": 0.94}, "C_Q_MHz": {"r²SCAN": -295, "LAK": -304, "HSE06": -317}, "η": {"r²SCAN": 0.81, "LAK": 0.78, "HSE06": 0.78}}], "other_atoms_within_4_Å": {"columns": "the atom (and its neighbours), its distance from the defect in Å, C_Q in MHz in the perfect film in r²SCAN, the same here in r²SCAN, LAK and HSE06, and η here in r²SCAN", "rows": ["Zn 63 (4 O and 1 H, was 4 O) 1.84 -18.0 21.7 21.9 21.8 0.79", "Zn 55 (4 O) 2.01 -14.6 24.9 25.5 25.0 0.36", "O 98 (InZn3) 2.79 -1.27 -1.62 1.56 1.70 0.99", "O 112 (InGa2) 2.88 5.72 5.74 5.46 5.94 0.77", "Ga 45 (4 O, was 5 O) 2.92 -21.9 -24.4 -24.5 -25.5 0.78", "O 75 (Ga2Zn) 2.92 4.79 4.77 4.46 4.95 0.91", "O 117 (In2GaZn) 3.02 1.40 -1.68 -1.62 -1.73 0.35", "O 86 (GaZn2, was Ga2Zn2) 3.08 -2.93 4.74 4.50 4.82 0.70", "O 132 (In2Zn) 3.13 5.69 4.34 4.03 4.51 0.41", "In 19 (5 O) 3.14 -109 88 87 92 0.91", "O 134 (In2GaZn) 3.16 -3.03 -2.89 -2.78 -2.99 0.30", "O 125 (In2GaZn) 3.16 2.77 2.66 2.52 2.78 0.45", "O 72 (In3Zn) 3.17 -2.98 -3.23 -3.01 -3.43 0.26", "O 150 (In2Ga, was In2Ga2) 3.30 -3.30 4.38 4.12 4.57 0.78", "O 93 (In2GaZn) 3.30 1.91 1.56 1.56 1.58 0.71", "O 81 (InGaZn3) 3.32 -2.76 2.82 2.75 2.83 0.77", "Ga 41 (4 O) 3.35 12.6 -9.6 -9.6 -10.0 0.88", "O 137 (InGaZn2) 3.50 2.22 -2.27 -2.24 -2.38 0.86", "Ga 34 (4 O) 3.60 16.5 18.6 18.6 19.3 0.60", "In 20 (5 O) 3.72 229 314 311 331 0.90", "Zn 70 (4 O) 3.84 28.9 -16.5 -16.4 -16.3 0.48", "Zn 54 (4 O) 3.89 20.3 11.7 12.0 11.8 0.94", "In 22 (6 O) 3.94 -153 157 156 165 0.81"]}, "run_times": ["r²SCAN ground state, with core levels and field gradients, in VASP, 2 runs (168 atoms): 497 to 744 s each on 16 vCPUs (AMD EPYC, Intel Xeon).", "LAK ground state, with core levels and field gradients, in VASP (168 atoms): 620 s on 16 vCPUs (AMD EPYC).", "HSE06 ground state, with core levels and field gradients, in VASP (168 atoms): 2,955 s on 16 vCPUs (AMD EPYC)."]}